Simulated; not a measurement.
{"formula": "Ba2SrGe", "space_group": "Cmcm", "property": "electric field gradients and quadrupole couplings", "method": {"name": "r²SCAN+rVV10", "program": "dft", "known_error": "In our tests on 74 crystals, none a known magnet or with a U, 83 quadrupole couplings lay typically 10% from the measured ones, but small ones can be far off, and in four salts with nearly degenerate d orbitals Fe's Mössbauer splittings were mostly 1.6 to 3 times too large."}, "notes": ["The gradients are for atoms at rest. Vzz is the tensor's principal value of largest size. A coupling is the size of eQVzz/h, for the isotope's tabulated quadrupole moment Q (Stone, IAEA, INDC(NDS)-0833, 2021)."], "caution": "Some of these results are doubtful; see the notes after them.", "structure": {"cell": {"a": 4.694, "b": 14.643, "c": 10.31}, "sites": [["Ba", "8f", 0, 0.1484, 0.0718], ["Sr", "4c", 0, 0.4137, 0.25], ["Ge", "4c", 0, 0.76, 0.25]], "relaxed_in": "r²SCAN+rVV10", "starting_structure": "a calculated one from the Alexandria database"}, "values": {"sites": {"Ba": {"Vzz_1e21_V_per_m2": 4.77, "asymmetry": 0.01, "isotope": "137Ba", "quadrupole_coupling_size_MHz": 27.2, "highest_NQR_line_MHz": 13.6}, "Sr": {"Vzz_1e21_V_per_m2": 9.21, "asymmetry": 0.12, "isotope": "87Sr", "quadrupole_coupling_size_MHz": 67.9, "highest_NQR_line_MHz": 11.3}, "Ge": {"Vzz_1e21_V_per_m2": -5.74, "asymmetry": 0.75, "isotope": "73Ge", "quadrupole_coupling_size_MHz": 27.2, "highest_NQR_line_MHz": 4.32}}}, "ground_state": {"method": "r²SCAN+rVV10", "program": "dft", "energy_above_hull_meV_per_atom": 86, "magnetic_order": "ferromagnetic", "kind_of_order_is_decided_in_this_method": false}, "notes_on_the_results": {"notes": ["The run for the nuclei lost most of the crystal's weak moments, so its values aren't those of the magnetic state.", "Among the atoms of Ba, Vzz lies along 4 different directions.", "At Sr and Ge, a coarser mesh of k-points may change the gradient by up to a quarter, or by 0.04 × 10²¹ V/m² where it is small.", "The remaining notes are on the crystal's structure and ground state.", "The magnetic order is undecided, since a rougher run with opposed spins, which are slight within the atomic spheres, ended near or below parallel spins and wasn't followed up. DFT often gives a metal weak moments that the real one lacks, so this one's may not be real."]}, "run_times": {"this_property": ["r²SCAN+rVV10 single point with electric field gradients, 2 runs (8 atoms, spin-polarised): 9.2 min (600 k-points) and 15 min (1,152 k-points) on 16 vCPUs (AMD EPYC)."]}}